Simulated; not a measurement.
{"formula": "Sc3Ni8Al", "space_group": "R3m", "property": "plasma frequency and Fermi velocity", "method": {"name": "r²SCAN", "program": "The DFT code and BoltzTraP2 26.3.1", "known_error": "In our tests on 28 metals, its plasma frequencies missed the measured ones by 13% in the median and were mostly too high, most of all in the magnets Fe and FeSn, at 1.7 and 2.6 times the measured."}, "notes": ["BoltzTraP2 interpolated the bands from 396 irreducible k-points. The sums over the Fermi surface are at 300 K, without spin–orbit coupling. The plasma frequency is Drude's, unscreened. All electrons are taken to have one mean free path λ, which isn't calculated. Correlations that make electrons heavier are left out."], "values": {"plasma_frequency_eV": 2.92, "rms_fermi_velocity_1e5_m_per_s": 2.28, "resistivity_times_mean_free_path_1e-16_ohm_m2": 13.7, "lowest_plasma_frequency_eV": 2.57, "highest_plasma_frequency_eV": 3.09, "resistivity_times_mean_free_path_along_best_axis_1e-16_ohm_m2": 12.5, "resistivity_times_mean_free_path_along_worst_axis_1e-16_ohm_m2": 17.3}, "structure": {"cell": {"a": 4.793, "c": 23.508}, "sites": [["Sc", "3a", 0, 0, 0], ["Sc", "3a", 0, 0, 0.1273], ["Sc", "3a", 0, 0, 0.5086], ["Ni", "3a", 0, 0, 0.3154], ["Ni", "3a", 0, 0, 0.8155], ["Ni", "9b", 0.1676, 0.8324, 0.3982], ["Ni", "9b", 0.1671, 0.8329, 0.9001], ["Al", "3a", 0, 0, 0.6315]], "relaxed_in": "r²SCAN", "starting_structure": "a calculated one from the Alexandria database"}, "ground_state": {"method": "r²SCAN", "program": "dft", "energy_above_hull_meV_per_atom": 18, "magnetic_order": "none"}, "notes_on_the_results": {"notes": ["The plasma frequency is 3.09 eV in the ab plane and 2.57 along c, with a root mean square of 2.92. On their own k-mesh, these sums have 0.82 states per eV and atom at the Fermi level.", "The resistivity times λ is 12.5 × 10⁻¹⁶ Ω m² in the ab plane and 17.3 along c, with a harmonic mean of 13.7."]}, "run_times": {"this_property": ["r²SCAN single point with band energies (12 atoms, 256 k-points, bands at 58 k-points): 20 s on 4 vCPUs (AMD EPYC).", "r²SCAN single point with band energies, 4 runs (12 atoms, 256 k-points): from 13 s (bands at 144 k-points) to 30 s (bands at 320 k-points) on 16 vCPUs (AMD EPYC), summing to 94 s.", "BoltzTraP2, band interpolation and Boltzmann transport, 3 runs (12 atoms, 8 bands): from 3 s (58 irreducible k-points) to 4 s (396 irreducible k-points) on 4 vCPUs (AMD EPYC), summing to 10 s.", "Together these used 27 vCPU-minutes."]}}